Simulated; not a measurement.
{"formula": "Sb2Te3", "space_group": "R-3m", "property": "a dopant's or impurity's charge states, levels and formation energy", "of": {"defect": "interstitial Ar"}, "series": ["Guests between the atoms in Sb2Te3 (R-3m)", "Ar between the atoms in different crystals"], "results": {"r²SCAN+rVV10": {"method": {"name": "r²SCAN+rVV10 supercell at one k-point, searched from several starting structures in PBEsol, corrected for its size, and set against HSE06's band edges, with the energies of the states that are stable or nearly so from a larger supercell of 95 atoms at four k-points", "program": "VASP 6.6.1 for the supercells and the alignment of the band edges, and our DFT code for the host's permittivities, gap in HSE06 and competing phases, with our own scripts for the search, the relaxations and the size correction", "known_error": "As it's run here, against 10 measured levels of interstitials (all in Si or Ge), this method was 0.08 eV off on average, or 7% of the gap (18% at worst), where guessing mid-gap is 27% off. Any that it didn't find in the gap (2) count as at its edge. That passed our mark. For impurities of all sorts it missed our pass mark in Ge, since it lacked over a fifth of the levels and it often mistook the change from one guest to another: 29 levels were 24% of the gap off on average, and mostly too high. The tests of the method as it's run here weren't blind: the calculation, and our rules for which values count, were refined after results on those cases had been seen, though nothing was fitted to them. Formation energies were checked only for 8 interstitial 3d metals in Si, and were 0.43 eV (16%) from measured ones on average, and mostly too low.", "formation_energies": "They are VASP's, all lowered by 0.05 eV, which is our DFT code's difference from it on single points at a charge of 0, each with its own elements. That is because VASP's PAW files here are lighter."}, "values": {"host_band_gap_in_HSE06_eV": 0.43, "stable_charges": [0], "transition_levels": [], "formation_energy_with_fermi_level_at_valence_band_top_eV": {"+2": 2.84, "+1": 3.05, "0": 2.05}, "formation_energy_with_fermi_level_in_mid_gap_eV": 2.05, "growth_for_these_energies": {"favours_the_defect": "most", "chemical_potentials_from_elements_at_0_K_eV": {"Ar": 0.0}, "in_equilibrium_with": ["elemental Ar"]}}, "bader_charges": {"method": "Bader's partition of r²SCAN+rVV10's density in our DFT code, on VASP's structures and spins, in units of e. They are usually much smaller than formal charges.", "by_the_cell's_charge": {"0": {"guest": -0.11, "nearest_neighbours": [{"element": "Sb", "count": 2, "mean_charge": 0.59, "in_the_perfect_crystal": 0.59}, {"element": "Te", "count": 6, "mean_charge": -0.36, "in_the_perfect_crystal": -0.34}]}}}, "second_code": {"method": "Our DFT code repeated the stable states in r²SCAN+rVV10 as single points on VASP's structures and spins, with its own PAW files and its own energies of the elements. It then searched each for a lower electronic state, with the spin free and the atoms held. The structures, the band edges, any change in a larger supercell and any hydrogen-like estimate are taken from the first calculation, so those aren't checked.", "formation_energy_from_the_elements_in_mid_gap": {"VASP_eV": 2.1, "dft_eV": 2.05, "difference_as_percent": -2.4}, "search_by_charge": {"0": "It found no state more than 0.05 eV lower."}}}, "HSE06": {"method": {"name": "HSE06 supercell at one k-point, with the atoms relaxed from where r²SCAN+rVV10 left them after a search in PBEsol, and corrected for its size, with r²SCAN+rVV10's changes of energy in a larger supercell of 95 atoms at four k-points", "program": "Our DFT code, after the semilocal runs in VASP 6.6.1, with our own scripts for the search, the relaxations and the size correction", "known_error": "As it's run here, against 9 measured levels of interstitials (all in Si or Ge), this method was 0.13 eV off on average, or 12% of the gap (28% at worst), where guessing mid-gap is 26% off. Any that it didn't find in the gap (2) count as at its edge. That missed our pass mark, since it lacked over a fifth of the levels. It gave no value for 1 more. For impurities of all sorts it missed our pass mark in Ge, since it lacked over a fifth of the levels and it often mistook the change from one guest to another: 30 levels were 24% of the gap off on average, and mostly too high. The tests of the method as it's run here weren't blind: the calculation, and our rules for which values count, were refined after results on those cases had been seen, though nothing was fitted to them."}, "values": {"host_band_gap_eV": 0.47, "stable_charges": [0], "transition_levels": []}}, "DD-RSH-CAM": {"method": {"name": "DD-RSH-CAM supercell at one k-point, with the atoms relaxed from where r²SCAN+rVV10 left them after a search in PBEsol, and corrected for its size, with r²SCAN+rVV10's changes of energy in a larger supercell of 95 atoms at four k-points", "program": "Our DFT code, after the semilocal runs in VASP 6.6.1, with our own scripts for the search, the relaxations and the size correction", "known_error": "As it's run here, against 9 measured levels of interstitials (all in Si or Ge), this method was 0.23 eV off on average, or 20% of the gap (54% at worst), and mostly too high, where guessing mid-gap is 26% off. Any that it didn't find in the gap (2) count as at its edge. That missed our pass mark, since it lacked over a fifth of the levels. It gave no value for 1 more. For impurities of all sorts it missed our pass mark in Ge, since it lacked over a fifth of the levels and it often mistook the change from one guest to another: 30 levels were 23% of the gap off on average, and mostly too high. The tests of the method as it's run here weren't blind: the calculation, and our rules for which values count, were refined after results on those cases had been seen, though nothing was fitted to them."}, "values": {"host_band_gap_eV": 0.28, "stable_charges": [0], "transition_levels": []}}}, "agreement": "The functionals r²SCAN+rVV10, HSE06 and DD-RSH-CAM agree that this defect stays neutral, with no donor or acceptor level. These results aren't independent: the hybrids start from r²SCAN+rVV10's structures and spins, or from each other's, and try no other charge, and r²SCAN+rVV10 takes HSE06's band edges.", "formation_energy_from_the_elements_in_mid_gap": {"about": "The guest comes from its element at 0 K, and any atom that it replaces returns to its own, so no compound limits their chemical potentials. The Fermi level is in the middle of HSE06's gap, and each method has its own lowest charge there. The elements have r²SCAN's structures and magnetic orders in each method, but for weak moments and moves worth under 0.05 eV, and any change that r²SCAN found in a larger supercell is added in each. Unless it's noted otherwise, the r²SCAN and rev-vdW-DF2 values are VASP's, shifted by our DFT code's difference from it on single points in r²SCAN. The HSE06 value comes from the same code and supercells as its levels, with no dispersion forces. The rev-vdW-DF2 value comes from single points in VASP on r²SCAN's structures and spins, at each charge within 0.5 eV of the lowest in r²SCAN. HSE06's and rev-vdW-DF2's formation energies haven't been checked against measurements.", "r²SCAN+rVV10": {"program": "VASP, shifted towards our DFT code", "charge": 0, "energy_eV": 2.05}, "HSE06": {"program": "our DFT code", "charge": 0, "energy_eV": 2.27, "by_charge_with_fermi_level_at_valence_band_top_eV": {"0": 2.27}}, "rev-vdW-DF2": {"program": "VASP, shifted towards our DFT code", "charge": 0, "energy_eV": 2.12}, "agreement": {"on_the_sign": "they agree", "spread_eV": 0.22, "spread_as_percent_of_the_mean_size": 10}}, "explaining_quantities": {"about": "These are for the first supercell, and the charges that came out stable, except those whose energy is only an estimate. Each functional relaxes from the last one's structure, and stops once it's predicted to gain under 8 meV more (16 in r²SCAN, after its first step), so distances may be a few hundredths of an Å off its own minimum, or still the last one's. One k-point can split bonds that should be equal, by as much as 6% for a soft centre in a narrow gap, and so a splitting of that size doesn't show a real distortion. A guest's move off its site may be false too. Orbitals are Kohn–Sham ones at the supercell's one k-point, which misses the band edges, and count from that functional's own valence-band top with no correction for the cell's charge, so they aren't transition levels. The nearest atoms needn't all be bonded.", "host_band_edges_on_r²SCAN+rVV10's_structure_with_the_mean_potentials_aligned": {"r²SCAN+rVV10": {"valence_band_top_eV": 0.0, "conduction_band_bottom_eV": 0.26}, "HSE06": {"valence_band_top_eV": -0.16, "conduction_band_bottom_eV": 0.27}}, "host_static_permittivity_in_r²SCAN_principal_values": [32.1, 232.4, 232.4], "r²SCAN+rVV10": {"moments_and_shares": "within VASP's atomic spheres", "by_charge": {"0": {"nearest_atoms_Å": {"Te": [3.13, 3.13, 3.16, 3.16, 3.16, 3.16], "Sb": [3.33, 3.33]}, "largest_move_of_a_host_atom_Å": 0.31, "the_cell's_moment_μB": 0, "highest_filled_orbital": {"eV": -0.29, "percent_on_the_guest": 0}, "lowest_empty_orbital": {"eV": 0.36, "percent_on_the_guest": 0}}}}, "HSE06": {"moments_and_shares": "Hirshfeld's and Voronoi's, in our DFT code", "by_charge": {"0": {"nearest_atoms_Å": {"Te": [3.16, 3.16, 3.18, 3.19, 3.19, 3.19], "Sb": [3.36, 3.36]}, "largest_move_of_a_host_atom_Å": 0.31, "the_cell's_moment_μB": 0, "highest_filled_orbital": {"eV": -0.28, "percent_on_the_guest": 0}, "lowest_empty_orbital": {"eV": 0.62, "percent_on_the_guest": 0}}}}, "DD-RSH-CAM": {"moments_and_shares": "Hirshfeld's and Voronoi's, in our DFT code", "by_charge": {"0": {"nearest_atoms_Å": {"Te": [3.15, 3.15, 3.18, 3.18, 3.19, 3.19], "Sb": [3.34, 3.34]}, "largest_move_of_a_host_atom_Å": 0.33, "the_cell's_moment_μB": 0, "highest_filled_orbital": {"eV": -0.29, "percent_on_the_guest": 0}, "lowest_empty_orbital": {"eV": 0.45, "percent_on_the_guest": 0}}}}}, "structure": {"host": {"relaxed_in": "r²SCAN+rVV10", "relaxed_by": "our DFT code", "cell": {"a": 4.286, "c": 30.922}, "sites": [["Sb", "6c", 0, 0, 0.3973], ["Te", "3a", 0, 0, 0], ["Te", "6c", 0, 0, 0.2145]], "starting_structure": "a measured one from the Crystallography Open Database"}, "defect_in_r²SCAN+rVV10": {"supercell_vectors_Å": [[10.716, -3.712, 0.0], [-4.286, 2.475, -10.307], [0.0, 14.849, 0.0]], "the_16_nearest_atoms_from_the_guest_by_charge_Å": {"0": [["Te", -0.01, -2.67, 1.63], ["Te", -0.01, 2.67, -1.63], ["Te", 2.3, -1.37, -1.67], ["Te", 2.34, 1.33, 1.65], ["Te", -2.31, 1.37, 1.67], ["Te", -2.36, -1.32, -1.64], ["Sb", 0.03, -0.04, -3.33], ["Sb", -0.05, 0.04, 3.33], ["Te", -0.04, -4.88, -1.46], ["Te", 0.02, 4.88, 1.46], ["Te", 4.23, -2.44, 1.51], ["Te", -4.25, 2.45, -1.52], ["Te", 4.27, 2.47, -1.47], ["Te", -4.29, -2.47, 1.47], ["Sb", 2.13, -3.78, 3.23], ["Sb", 2.17, 3.78, -3.19]]}}}, "notes": {"on all the methods": ["Charges from +2 to −2 were calculated, in a supercell of 50 atoms whose images lie 11.3 Å apart. There, at one mean-value k-point, away from Γ, VASP relaxed 47 defect structures with PBEsol, and then, with r²SCAN+rVV10, the best at each charge that the defect held. A relaxation stops, often at its first step in the second functional, once it is predicted to gain under 4 meV more in the first or 8 meV in the second (16 after its first step), and that gain is counted. One that runs out of steps may have up to 50 meV left. The size correction (after Kumagai and Oba) uses a static permittivity of 32 to over 200 by axis. Across a direct gap of only 0.29 eV that permittivity may be too large, and so the correction too small. It may also be unconverged. Of the structures in PBEsol, 24 began from random places, at a charge of 0. An earlier best structure at each such charge was also relaxed further in PBEsol, towards a tolerance of 0.2 meV. Where PBEsol left other forms near the best there, the lowest few were relaxed in r²SCAN+rVV10 too. Last, three in PBEsol began from the best structure of a nearby charge. That stage found no clearly lower state that is counted.", "Only its likeliest places and some random ones were calculated, so a lower one may have been missed.", "A guest that takes a host atom's site, and leaves that atom between the others, can count as this defect too, but the search often misses such forms. The values aren't compared with those of the two as separate defects, which may cost less.", "Only the nearest neighbours are listed, so longer bonds may be left out.", "Every value leaves out spin–orbit coupling, which in r²SCAN+rVV10 narrows the host's gap by 0.16 eV (59%).", "The host was relaxed with its symmetry kept. On a coarser k-mesh that both codes took, VASP's gap with the supercell's PAW files differs from our DFT code's in HSE06 by −0.080 eV (−18.4%), and in DD-RSH-CAM by −0.078 eV (−27.9%). The conduction-band bottom is set by our DFT code's gap, so depths below it from VASP's cells would change by as much against VASP's own.", "DD-RSH-CAM's share of exact exchange comes from the electronic permittivity in r²SCAN, and wasn't made self-consistent. Fitted to the screening in the random-phase approximation on r²SCAN's bands, its inverse range is 1.18 Å⁻¹.", "Spin–orbit coupling closes the host's gap in r²SCAN, or nearly does, and may invert its bands, so that gap's change may understate how far the edges move.", "The search can still miss a lower structure. In 91 settled defects of a random sample, twelve further random starting structures at each charge that they held lowered the least energy at some Fermi level by over 0.1 eV in 11, in r²SCAN's first supercell. The median of those falls was 0.4 eV (17% of the gap), and the largest 1.9 eV. Counting unstable charges too, 27 of 424 states fell by over 0.1 eV. This record's search had one more round than was tested there, and how often that still misses a structure wasn't measured.", "To scale any error here, 0.1 eV is 23% of this crystal's gap in HSE06. The tests and other runs of ours that the methods' notes cite mostly used earlier builds of the programs."], "on r²SCAN+rVV10": ["Aligned by the mean electrostatic potential, HSE06's valence-band top lies 0.16 eV below r²SCAN+rVV10's, and its conduction-band bottom 0.02 eV above r²SCAN+rVV10's, whose gap is 0.26 eV with the supercell's settings. Unless it is said below, a deep level stays put while those edges move, so its depth changes by that edge's shift.", "With r²SCAN+rVV10, VASP also relaxed the states that are stable or nearly so in a larger supercell, of 95 atoms whose images lie 14.9 Å apart, and corrected them likewise. That changed their energies by −0.06 eV at 0. In that cell they and the perfect crystal were last relaxed with four k-points in place of one, which by itself changed their energies by up to 0.19 eV. The results include those changes, while the structures are the first cell's. Any other charge takes the change of the nearest one that was repeated. Counting from the valence-band top, the first cell alone gave no level in the gap.", "The defect is neutral at every Fermi level, with no level in the gap. No positive state was found to be stable in the gap (though the crossing (+2/0) lies only 0.39 eV inside the valence band).", "At a charge of 0, it has 6 Te at 3.13 to 3.16 Å and 2 Sb at 3.33 Å.", "At a charge of +2 it or the atoms near it can rearrange, but the best such structure that was found misses being stable by 0.79 eV where it comes nearest: it has 5 Sb at 3.06 to 3.67 Å and 2 Te at 3.23 to 3.74 Å, and one Te atom has moved 2.5 Å away from it, and two Te have formed a bond of 2.90 Å.", "The supercell's shape and volume were held, and the strain around this Ar reaches its images, so the formation energies may be too high or too low.", "At a charge of +1, where it isn't stable, the last carriers may be the band's own, which only so small a cell holds near the defect.", "The chemical potentials rest on energies at 0 K in r²SCAN+rVV10, by our DFT code, of the elements, the host and any competing phases, each relaxed within its symmetry and searched for lower magnetic states in small cells. Those phases were picked from lists of known and predicted crystals by earlier calculations and learned potentials' estimates, so one may have been missed. Unmeasured cells that seem to be only the host with a little of the guest weren't counted."], "on HSE06": ["Our DFT code then relaxed the perfect cell and three of the defect's structures in HSE06, on the same lattice but without dispersion forces. The perfect cell's atoms moved by up to 0.04 Å, which gained 0.04 eV, and the defect's structures were given the same moves beforehand. The valence-band top and the gap of 0.47 eV are HSE06's by our DFT code for the crystal's own cell, whose atoms were relaxed likewise, but on a k-mesh and with its symmetry kept. That widened the gap by 0.04 eV.", "At each structure's end our DFT code searched for a lower electronic state, with the net spin free. The atoms were held in that search, so it can miss a state that is lower only once they have moved. For the states that count it found none more than 0.03 eV lower.", "With r²SCAN+rVV10, VASP also relaxed the states that are stable or nearly so in a larger supercell, of 95 atoms whose images lie 14.9 Å apart, and corrected them likewise. That changed their energies by −0.06 eV at 0. In that cell they and the perfect crystal were last relaxed with four k-points in place of one, which by itself changed their energies by up to 0.19 eV. HSE06 wasn't run in that cell, and its energies at those charges are given the same changes. Any other charge takes the change of the nearest one that was repeated.", "The defect is neutral at every Fermi level, with no level found in the gap. No positive state was found to be stable in the gap (though the crossing (+2/0) lies only 0.28 eV inside the valence band). No negative state was found to be stable in the gap.", "Counting from the valence-band top, the study from r²SCAN+rVV10's energies, in HSE06's gap of 0.43 eV on r²SCAN's structure, has no level in the gap.", "At a charge of 0, it has 6 Te at 3.16 to 3.19 Å and 2 Sb at 3.36 Å.", "At a charge of +2 it can rearrange, but the best such structure that was found misses being stable by 0.56 eV where it comes nearest: it has 5 Sb at 3.08 to 3.66 Å and 1 Te at 3.26 Å, and one Te atom has moved 2.5 Å away from it, and two Te have formed a bond of 2.81 Å.", "The defect's own relaxation in HSE06 gained 0.07 eV at +2, 0.07 eV at +1 and 0.02 eV at 0."], "on DD-RSH-CAM": ["Our DFT code then relaxed the perfect cell and three of the defect's structures in DD-RSH-CAM, on the same lattice but without dispersion forces. The perfect cell's atoms moved by up to 0.01 Å, which gained 0.00 eV, and the defect's structures were given the same moves beforehand. The valence-band top and the gap of 0.28 eV are DD-RSH-CAM's by our DFT code for the crystal's own cell, whose atoms were relaxed likewise, but on a k-mesh and with its symmetry kept. That hardly changed the gap. DD-RSH-CAM's share of exact exchange falls from 100% at short range to 3% at long range, which is the inverse of the crystal's electronic permittivity, and is half way between at 0.4 Å.", "At each structure's end our DFT code searched for a lower electronic state, with the net spin free. The atoms were held in that search, so it can miss a state that is lower only once they have moved. For the states that count it found none more than 0.03 eV lower.", "With r²SCAN+rVV10, VASP also relaxed the states that are stable or nearly so in a larger supercell, of 95 atoms whose images lie 14.9 Å apart, and corrected them likewise. That changed their energies by −0.06 eV at 0. In that cell they and the perfect crystal were last relaxed with four k-points in place of one, which by itself changed their energies by up to 0.19 eV. DD-RSH-CAM wasn't run in that cell, and its energies at those charges are given the same changes. Any other charge takes the change of the nearest one that was repeated.", "The defect is neutral at every Fermi level, with no level found in the gap. No positive state was found to be stable in the gap (though the crossing (+2/0) lies only 0.41 eV inside the valence band). No negative state was found to be stable in the gap.", "Counting from the valence-band top, the study from r²SCAN+rVV10's energies, in HSE06's gap of 0.4 eV, has no level in the gap.", "At a charge of 0, it has 6 Te at 3.15 to 3.19 Å and 2 Sb at 3.34 Å.", "The defect's own relaxation in DD-RSH-CAM gained 0.02 eV at +2, 0.02 eV at +1 and 0.01 eV at 0."]}, "run_times": ["HSE06 single point, with a search for lower states, in our DFT code (50 atoms): 270 s on 8 vCPUs (AMD EPYC).", "HSE06 relaxation, with a search for lower states, in our DFT code, 4 runs (50 to 51 atoms): 317 to 900 s each on 8 vCPUs (AMD EPYC, Intel Xeon).", "HSE06 band edges of the host in our DFT code, 2 runs (5 atoms): 11 to 16 s each on 16 vCPUs (Intel Xeon).", "HSE06 relaxation of the host's own cell in our DFT code (5 atoms): 22 s on 8 vCPUs (Intel Xeon).", "DD-RSH-CAM single point, with a search for lower states, in our DFT code (50 atoms): 375 s on 8 vCPUs (Intel Xeon).", "DD-RSH-CAM relaxation, with a search for lower states, in our DFT code, 4 runs (50 to 51 atoms): 236 to 876 s each on 8 vCPUs (AMD EPYC, Intel Xeon).", "DD-RSH-CAM band edges of the host in our DFT code, 2 runs (5 atoms): 14 to 20 s each on 16 vCPUs (Intel Xeon).", "DD-RSH-CAM relaxation of the host's own cell in our DFT code (5 atoms): 43 s on 8 vCPUs (Intel Xeon).", "HSE06 single point of a reference in our DFT code (1 atoms): 5 s on 8 vCPUs (AMD EPYC).", "r²SCAN+rVV10 single point, with a search for lower states, in our DFT code, 2 runs (50 to 51 atoms): 55 to 91 s each on 8 vCPUs (Intel Xeon).", "r²SCAN+rVV10 single point of a reference in our DFT code (1 atoms): 4 s on 8 vCPUs (AMD EPYC)."]}